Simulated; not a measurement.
{"formula": "La4GaTeSe2", "space_group": "P2/m", "property": "electric field gradients and quadrupole couplings", "method": {"name": "r²SCAN+rVV10", "program": "dft", "known_error": "In our tests on 74 crystals, 83 quadrupole couplings of various elements lay typically 10% from the measured ones, and within 25% four times in five, though small ones can be far off."}, "notes": ["The gradients are for atoms at rest. Vzz is the tensor's principal value of largest size. A coupling is the size of eQVzz/h, for the isotope's tabulated quadrupole moment Q (Stone, IAEA, INDC(NDS)-0833, 2021). A site's number counts its element's sites in the structure's order.", "Spin–orbit coupling is left out, which can move the gradients at and beside Te. In our tests it moved some heavy elements' by next to nothing, and Bi's in Bi₂Se₃ by over half."], "caution": "Some of these results are doubtful; see the notes after them.", "structure": {"cell": {"a": 7.641, "b": 4.343, "c": 7.744, "beta": 108.77}, "sites": [["La", "2m", 0.2577, 0, 0.7658], ["La", "2n", 0.2526, 0.5, 0.243], ["Ga", "1a", 0, 0, 0], ["Te", "1f", 0, 0.5, 0.5], ["Se", "1e", 0.5, 0.5, 0], ["Se", "1g", 0.5, 0, 0.5]], "relaxed_in": "r²SCAN+rVV10", "starting_structure": "a calculated one from the Alexandria database"}, "values": {"sites": {"La1": {"Vzz_1e21_V_per_m2": -3.11, "asymmetry": 0.34, "isotope": "139La", "quadrupole_coupling_size_MHz": 15.5, "highest_NQR_line_MHz": 3.27}, "La2": {"Vzz_1e21_V_per_m2": 3.25, "asymmetry": 0.22, "isotope": "139La", "quadrupole_coupling_size_MHz": 16.2, "highest_NQR_line_MHz": 3.45}, "Ga": {"Vzz_1e21_V_per_m2": 4.83, "asymmetry": 0.16, "Vzz_axis": "along b", "isotope": "69Ga", "quadrupole_coupling_size_MHz": 20.0, "highest_NQR_line_MHz": 10.0}, "Te": {"Vzz_1e21_V_per_m2": 3.5, "asymmetry": 0.95}, "Se1": {"Vzz_1e21_V_per_m2": -2.3, "asymmetry": 0.66}, "Se2": {"Vzz_1e21_V_per_m2": -3.12, "asymmetry": 0.73}}}, "ground_state": {"method": "r²SCAN+rVV10", "program": "dft", "energy_above_hull_meV_per_atom": 50, "magnetic_order": "none"}, "notes_on_the_results": {"notes": ["By Löwdin's projections, Ga's p orbital along the axis of Vzz holds 0.76 electrons, and the two across it 0.88 each on average. These counts move charge from anions to cations, so they compare only between sites with like neighbours, and to about 0.03 electron. In our tests an imbalance of under 0.2 electron followed the gradient poorly.", "At La1, La2, Te, Se1 and Se2, a coarser mesh of k-points may change the gradient by up to a quarter, or by 0.04 × 10²¹ V/m² where it is small.", "Where the asymmetry is near 1, Vzz's sign and axis say little."]}, "run_times": {"this_property": ["r²SCAN+rVV10 single point with electric field gradients, 2 runs (8 atoms): 27 s (784 k-points) and 39 s (1,620 k-points) on 16 vCPUs (AMD EPYC).", "r²SCAN+rVV10 single point (8 atoms, 384 k-points): 19 s on 16 vCPUs (AMD EPYC).", "Together these used 23 vCPU-minutes."]}}